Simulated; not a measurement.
{"formula": "CoNi4Ir", "space_group": "P-1", "property": "plasma frequency and Fermi velocity", "method": {"name": "r²SCAN", "program": "The DFT code and BoltzTraP2 26.3.1", "known_error": "In our tests on 28 metals, its plasma frequencies missed the measured ones by 13% in the median and were mostly too high, most of all in the magnets Fe and FeSn, at 1.7 and 2.6 times the measured."}, "notes": ["BoltzTraP2 interpolated the bands from 6088 irreducible k-points. The sums over the Fermi surface are at 300 K, without spin–orbit coupling. The plasma frequency is Drude's, unscreened. All electrons are taken to have one mean free path λ, which isn't calculated. Correlations that make electrons heavier are left out.", "These are the figures of the magnetic order that is given, and can change much with that order.", "The remaining notes are on the crystal's structure and ground state.", "r²SCAN puts the magnetic metals Cr, Fe and Co too low in energy beside many of their compounds, so one that has been made can seem unstable, most of all where that element is among its competing phases.", "The magnetic orders were compared without spin–orbit coupling, which is strong on Ir, and can change which is lowest.", "r²SCAN can give a metal moments that are too large, or that the real one lacks, and can choose the wrong order."], "structure": {"cell": {"a": 5.027, "b": 5.06, "c": 6.324, "alpha": 78.68, "beta": 78.64, "gamma": 60.3}, "sites": [["Co", "2i", 0.1356, 0.1414, 0.1721], ["Ni", "2i", 0.1388, 0.6328, 0.1663], ["Ni", "2i", 0.2461, 0.2524, 0.5002], ["Ni", "2i", 0.2481, 0.7522, 0.4958], ["Ni", "2i", 0.3544, 0.3683, 0.8327], ["Ir", "2i", 0.3598, 0.8657, 0.8304]], "relaxed_in": "r²SCAN", "starting_structure": "a calculated one from the Alexandria database"}, "values": {"plasma_frequency_eV": 4.51, "rms_fermi_velocity_1e5_m_per_s": 3.33, "resistivity_times_mean_free_path_1e-16_ohm_m2": 10.2, "lowest_plasma_frequency_eV": 3.68, "highest_plasma_frequency_eV": 5.03, "resistivity_times_mean_free_path_along_best_axis_1e-16_ohm_m2": 8.21, "resistivity_times_mean_free_path_along_worst_axis_1e-16_ohm_m2": 15.7, "spin_polarisation_of_current_percent": 42}, "ground_state": {"method": "r²SCAN", "program": "dft", "energy_above_hull_meV_per_atom": 17, "magnetic_order": "ferromagnetic"}, "notes_on_the_results": {"notes": ["The plasma frequency is 5.03 eV at 21° from a, 4.72 at 16° from the normal to the ac plane and 3.68 at 5° from c, with a root mean square of 4.51.", "The resistivity times λ is 8.21 × 10⁻¹⁶ Ω m² at 8° from a, 9.25 normal to the ac plane and 15.7 at 4° from c, with a harmonic mean of 10.2.", "The mean plasma frequency is 3.80 eV for the majority spin and 2.43 eV for the minority spin, which add in squares. In these sums the two spins have 0.14 and 0.66 states per eV and atom, with root-mean-square velocities of 6.74 and 1.97 × 10⁵ m/s. With one relaxation time, the current's spin polarisation is 42%, in favour of the majority spin."]}, "run_times": {"this_property": ["r²SCAN single point with band energies, 33 runs (12 atoms, 700 k-points, spin-polarised): from 39 s to 3.9 min (both of those: bands at 320 k-points) on 16 vCPUs, summing to 64 min.", "BoltzTraP2, band interpolation and Boltzmann transport, 3 runs (12 atoms): from 13 s (24 bands, 271 irreducible k-points) to 37 s (23 bands, 2,108 irreducible k-points) on 4 vCPUs (AMD EPYC), summing to 64 s.", "BoltzTraP2, band interpolation and Boltzmann transport (12 atoms, 24 bands, 6,088 irreducible k-points): 83 s on 32 vCPUs (AMD EPYC).", "Together these used 18 vCPU-hours."]}}